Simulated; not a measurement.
{"formula": "GdSF", "space_group": "P4/nmm", "property": "lattice thermal conductivity", "of": {"temperature_K": 300}, "method": {"name": "the phonons' Boltzmann equation with three-phonon, four-phonon and isotope scattering but none by spins, and wave-like tunnelling between branches, on forces from r²SCAN", "program": "The DFT code, phono3py 4.13 and FourPhonon 1.3, with our own scripts for the force constants", "known_error": "In our test of r²SCAN near 300 K on 44 crystals that are bonded in three dimensions, it lay typically 13% above single crystals' measured values and 50% above polycrystals', and one in ten was off by a factor of 2. None of those was a metal or a magnet, or held hydrogen."}, "notes": ["The conductivity is a mean over directions, for the perfect lattice as it is at 0 K, whether or not that survives to this temperature.", "The force constants were fitted to the forces in 54 randomly displaced supercells, with Born charges found by perturbation theory with PBEsol, on the crystal as relaxed in that.", "The strongest bonds set the cubic forces' share, which says little of a loosely held atom.", "The carriers' medians are weighted by the heat that each mode carries, and that of the free path needn't be the product of the other two. These medians follow whichever modes still carry the heat, so more scattering can raise them.", "Branches are counted from the lowest at each wavevector.", "The phonons' mesh has 2,025 wavevectors, and a listed mode's share of the heat is that of all its equivalent wavevectors together. The modes nearest Γ also stand for the longer waves that the mesh misses, so their shares, and those of the lowest frequencies, depend on the mesh.", "Tunnelling between branches is in the conductivity, and is left out of the shares of the heat and of the medians.", "The heat capacity and the diffusivity too are the vibrations' alone.", "Wavevectors q are in the reciprocal axes of the conventional cell.", "The remaining notes are on the crystal's structure and ground state.", "The gap in r²SCAN is typically 20 to 30% too narrow, by our tests.", "r²SCAN can choose the wrong magnetic order, or give one to a crystal that really has none."], "values": {"conductivity_W_per_m_K": 5.1, "conductivity_by_axis_W_per_m_K": {"a": 5.5, "b": 5.5, "c": 4.3}, "isotopically_pure_conductivity_W_per_m_K": 5.1, "conductivity_in_100_nm_grains_W_per_m_K": 3.6, "conductivity_by_axis_within_one_100_nm_grain_W_per_m_K": {"a": 4.0, "b": 4.0, "c": 3.0}, "frequency_below_which_heat_is_carried_in_100_nm_grains_cm-1": {"50%": 81, "90%": 233}, "percent_of_heat_by_the_lowest_three_branches_in_100_nm_grains": 61, "lattice_thermal_diffusivity_mm2_per_s": 2.3, "isochoric_heat_capacity_MJ_per_m3_K": 2.24, "heat_carriers": {"median_free_path_nm": 23, "median_speed_km_per_s": 2.6, "median_lifetime_ps": 8.1, "percent_of_heat_capacity_that_carries_half_the_heat": 1.3}, "frequency_below_which_heat_is_carried_cm-1": {"50%": 65, "90%": 202}, "percent_of_heat_by_frequency_cm-1": {"0 to 50": 38, "50 to 100": 37, "100 to 150": 13, "150 to 200": 2, "200 to 250": 5, "250 to 300": 3, "over 300": 2}, "percent_of_heat_by_branch": {"1": 21, "2": 21, "3": 29, "4": 8, "5": 7, "6": 2, "7 to 18": 12}, "modes_that_carry_the_most_heat": [{"branch": 3, "at": "q = (1/15, 0, 0)", "equivalent_wavevectors": 4, "frequency_cm-1": 30, "speed_km_per_s": 5.1, "lifetime_ps": 65, "percent_of_heat": 5.4}, {"branch": 3, "at": "q = (1/15, 0, 1/9)", "equivalent_wavevectors": 8, "frequency_cm-1": 41, "speed_km_per_s": 5.1, "lifetime_ps": 25, "percent_of_heat": 3.3}, {"branch": 3, "at": "q = (0, 0, 1/9)", "equivalent_wavevectors": 2, "frequency_cm-1": 27, "speed_km_per_s": 4.9, "lifetime_ps": 91, "percent_of_heat": 3.1}, {"branch": 1, "at": "q = (1/15, 0, 1/9)", "equivalent_wavevectors": 8, "frequency_cm-1": 21, "speed_km_per_s": 2.6, "lifetime_ps": 71, "percent_of_heat": 2.6}, {"branch": 3, "at": "q = (1/15, 1/15, 0)", "equivalent_wavevectors": 4, "frequency_cm-1": 44, "speed_km_per_s": 5.2, "lifetime_ps": 33, "percent_of_heat": 2.4}, {"branch": 3, "at": "q = (1/15, 1/15, 1/9)", "equivalent_wavevectors": 8, "frequency_cm-1": 52, "speed_km_per_s": 5.0, "lifetime_ps": 15, "percent_of_heat": 1.8}, {"branch": 3, "at": "q = (2/15, 1/15, 1/9)", "equivalent_wavevectors": 16, "frequency_cm-1": 72, "speed_km_per_s": 4.7, "lifetime_ps": 9.2, "percent_of_heat": 1.6}, {"branch": 2, "at": "q = (1/15, 0, 0)", "equivalent_wavevectors": 4, "frequency_cm-1": 19, "speed_km_per_s": 3.3, "lifetime_ps": 46, "percent_of_heat": 1.5}], "heat_capacity_weighted_anharmonic_linewidth_percent_of_frequency": 2.3, "cubic_forces_at_classical_thermal_displacements_percent_of_harmonic": 14, "four_phonon_percent_of_heat_carrying_phonons_scattering": 5, "tunnelling_percent_of_conductivity": 4}, "structure": {"origin_choice": 2, "cell": {"a": 3.836, "c": 6.859}, "sites": [["Gd", "2c", 0.25, 0.25, 0.2287], ["S", "2c", 0.25, 0.25, 0.6465], ["F", "2a", 0.75, 0.25, 0]], "relaxed_in": "r²SCAN", "starting_structure": "a measured one from the Crystallography Open Database"}, "ground_state": {"method": "r²SCAN", "program": "dft", "energy_above_hull_meV_per_atom": 0, "magnetic_order": "antiferromagnetic"}, "notes_on_the_results": {"notes": ["The forces are those of the antiferromagnetic state that was calculated, at 0 K. Its spins then have less symmetry than the crystal, so the fit averages the force constants over their domains, and misses the harmonic forces by 0.7%. Heat that the spins carry is left out, and so is their scattering of phonons. That scattering would lower the lattice's part, above all where the spins are disordered. In our test at 300 K, MnF₂, MnO and MnTe, and NiO and Fe₂O₃ with a U, came out at 0.7 to 1.4 times their measured conductivities, but Cr₂O₃ at 3.4 times.", "The conductivity would be 6% higher without four-phonon scattering, and 1% lower in the relaxation-time approximation.", "Our own correction for the longest sound waves, which phono3py's mesh samples poorly, gives 10% of the conductivity.", "The grains' walls are taken to scatter every phonon. The conductivity in grains includes 0.19 W/(m K) of tunnelling, which was calculated again with the walls' scattering added to the modes' widths. The values by axis within one grain include tunnelling.", "Tunnelling isn't calculated again for the mean values without four-phonon scattering and with one isotope of each element, but is held at 0.18 W/(m K).", "By the fitted force constants, the lowest optical mode at Γ is 87 cm⁻¹, moving the atoms mostly perpendicular to c, with 96% of its kinetic energy on Gd; and the lowest mode of the waves that double the cell, at Z, is 59 cm⁻¹, moving the atoms mostly perpendicular to c, with 88% of its kinetic energy on Gd. A mode can be low because its atoms are heavy, so these shares needn't show which atom is held most loosely.", "A separate calculation of its harmonic spectrum, by frozen waves, found no imaginary mode at its own wavevectors."]}, "run_times": {"this_property": ["Drawing of randomly displaced supercells: 1 s on 4 vCPUs (AMD EPYC).", "r²SCAN single point, 58 runs (spin-polarised): from 14 s (36 atoms, 2×2×2 k-mesh) to 88 s (60 atoms, 18 k-points) on 16 vCPUs (AMD EPYC), summing to 35 min.", "PBEsol single point, 2 runs (12 atoms, spin-polarised): 8 s (54 k-points) and 20 s (200 k-points) on 4 vCPUs (AMD EPYC).", "PBEsol relaxation (12 atoms, 54 k-points, spin-polarised, 6 steps): 9 s on 16 vCPUs (AMD EPYC).", "PBEsol single point with band energies, 2 runs (12 atoms, 200 k-points, spin-polarised): 11 s (bands at 11 k-points) and 16 s (bands at 82 k-points) on 16 vCPUs (AMD EPYC).", "PBEsol DFPT permittivity and Born charges with their ground state (12 atoms, 112 k-points, 504-point k-mesh for the field's response in a reduced basis, spin-polarised): 3.1 min on 16 vCPUs (AMD EPYC).", "phono3py and FourPhonon, phonon Boltzmann transport with three-phonon scattering and randomly sampled four-phonon processes, after a fit of force constants to given forces (6 atoms, 2,025 three-phonon q-points): 3.7 min on 16 vCPUs (Intel Xeon).", "Together these used 11 vCPU-hours."]}}